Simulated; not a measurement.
{"material": "amorphous SiO₂/largely crystalline HfO₂ with an oxide layer of 75% Na and 25% Ti", "family": "dipole layers between amorphous silica and largely crystalline hafnia", "design": {"dopant": "Ti", "codopant": "Na", "share": 75}, "added_cations_1e14_per_cm2": {"Na": 5.44, "Ti": 1.81}, "method": "Learned potentials made this structure. NEP89 quenched the two films, and PET-MAD relaxed them, and then, with every mass set to 25 u, melted the middle of the stack at 5000 K, held it at 3200 K for 4.5 ps, cooled it to 1400 K in 9 ps and then to 100 K, and relaxed it. r²SCAN at 500 eV (PAW, Γ point, dipole correction) then relaxed it for up to 12 steps, towards 0.12 eV/Å. Atoms tagged 0 stayed where the potentials put them, and those tagged 2 moved as one body. The undoped stacks' and crystalline oxides' values were calculated beforehand in the DFT code, with the same PAW files. A threshold shift is the vacuum step of a blank, which is the same stack with a layer of HfO₂, less this stack's.", "check_against_measurements": "This method missed its check: for six elements, differences between mean shifts were 0.32 V off, where 0.25 was allowed and predicting no change gives 0.44. That supports a large change's direction, and not its size. The other quantities are unchecked. No measured shift was compared for Na. Measured with Ti alone, in other stacks: about +0.25 V for 1 nm of its oxide (Maeng et al., Applied Physics Letters 96, 082905, 2010).", "limits": "There is no silicon channel, gate metal or fixed charge, and the layer was put at the interface by hand. The potentials have no explicit long-range electrostatics. PET-MAD's energies favour large dipoles more than r²SCAN's do, so it probably exaggerates differences between layers. The slab's free faces can set its gap. The melt's height is fixed by an assumed volume for each oxide, which the added thickness mostly repeats.", "note": "This is one small glass. Its step scatters from glass to glass by 0.6 to 1.2 V, depending on the layer, so only the mean of many is a prediction. A state's shares are as the DFT code divides it among the atoms, and another division would give other shares.", "zero_of_the_shifts": "The blank only adds HfO₂ to HfO₂, which should shift nothing, yet its vacuum step lies 0.26 ± 0.05 V from that of the stack with no layer, for an unknown cause. So the zero of these shifts is unsure by about that much, and those from the blank were mostly more negative than the measured ones.", "threshold_shift_of_all_cells_V": {"mean": -1.309, "standard_error": 0.075, "cells": 128, "mean_from_the_stack_with_no_layer": -1.045}, "r2SCAN": {"vacuum_step_hafnia_less_silica_eV": 0.765, "slab_gap_eV": 3.384, "highest_filled_state_shares": {"O": 0.95, "Si": 0.0, "Hf": 0.05, "Na": 0.0, "Ti": 0.0}, "lowest_empty_state_shares": {"O": 0.62, "Si": 0.32, "Hf": 0.0, "Na": 0.03, "Ti": 0.02}, "threshold_shift_V": -2.373, "largest_force_left_eV_per_angstrom": 0.273, "dopants": {"Na": {"effective_coordination_number": 4.81, "oxygen_bond_angstrom": 2.461, "share_of_its_oxygens_on_Si": 0.28, "share_of_its_oxygens_on_Hf": 0.76}, "Ti": {"effective_coordination_number": 4.31, "oxygen_bond_angstrom": 1.871, "share_of_its_oxygens_on_Si": 0.2, "share_of_its_oxygens_on_Hf": 0.8}}, "Si_O_Si_bridges": 45, "oxygens_on_one_Si": 6, "O_O_bonds": 0}, "structure_from_the_learned_potentials": {"cell_angstrom": [10.5, 10.5, 28.0], "elements": "O O O Si O Si O Si O O O Si Si O Si O Si O O Si O O O Si Si O O O Si Si O Si O Si O Si O Si O Si O O Si O Si O O O O Si O O O O O O O O O O Si O Si O Si O O O O O Si O Hf Hf O Hf O O O O O O Hf O Hf Hf O Hf O Hf O O O O O Hf Hf Hf O O Hf O Hf O O O O Hf Hf O O O Hf O O O Hf O O Hf O O O Hf O O O O O O Hf O Hf O O O Hf O O Hf O O Hf O O Na O Na O O Na O Na O O Na Na Ti Ti", "tags": "111010011010001111101001000000111001010101100100101101010011110010001110222112122122121111221112111212121121212122121122212221212111212212121221111111111111111", "positions_angstrom": [[2.4, 5.877, 9.752], [3.46, 1.676, 11.454], [4.628, 0.184, 9.687], [3.048, 6.274, 8.342], [5.656, 5.767, 9.715], [3.704, 4.766, 5.876], [3.866, 1.414, 7.387], [7.525, 5.671, 12.782], [10.331, 8.281, 12.084], [5.513, 8.206, 5.262], [6.646, 4.568, 11.96], [8.765, 9.824, 6.194], [5.03, 0.634, 8.204], [2.208, 0.648, 5.438], [3.437, 0.188, 10.788], [8.021, 9.383, 11.291], [5.632, 7.155, 8.889], [7.686, 6.874, 11.665], [8.522, 1.628, 9.798], [8.962, 6.721, 6.386], [1.024, 5.855, 11.926], [8.94, 5.704, 7.665], [10.147, 10.12, 5.35], [2.521, 5.793, 11.394], [7.987, 1.631, 8.181], [7.657, 6.452, 5.415], [0.04, 3.918, 8.822], [5.44, 9.821, 7.312], [5.764, 9.775, 5.705], [8.961, 4.293, 8.462], [3.54, 9.639, 11.987], [6.895, 8.236, 11.325], [0.562, 1.398, 8.747], [3.611, 1.467, 5.786], [2.461, 5.691, 5.273], [4.104, 8.254, 12.61], [8.666, 0.412, 7.384], [9.272, 1.818, 11.298], [1.766, 6.825, 7.52], [0.865, 10.328, 8.956], [6.324, 6.992, 7.459], [7.857, 4.372, 9.67], [3.637, 3.129, 10.74], [6.371, 1.542, 8.254], [6.106, 6.777, 5.854], [9.988, 0.378, 11.754], [8.414, 3.063, 7.532], [5.112, 5.533, 5.45], [2.118, 10.263, 9.958], [1.471, 6.856, 5.911], [6.311, 8.263, 9.813], [10.228, 9.34, 9.641], [4.819, 0.511, 5.11], [3.912, 7.768, 17.902], [8.879, 8.308, 6.79], [5.176, 3.326, 10.201], [3.632, 4.993, 7.497], [3.628, 3.132, 5.464], [3.248, 4.359, 11.72], [0.204, 2.656, 11.005], [9.643, 9.418, 11.19], [5.724, 8.399, 12.419], [1.202, 9.896, 5.856], [1.726, 8.403, 5.377], [6.36, 4.463, 10.374], [1.096, 9.805, 7.461], [4.09, 7.516, 8.54], [7.354, 10.024, 5.378], [8.625, 2.429, 12.583], [2.473, 3.08, 9.574], [0.889, 2.758, 9.552], [10.402, 6.494, 5.644], [4.112, 9.412, 22.456], [9.369, 9.407, 22.468], [5.259, 0.659, 22.89], [2.819, 9.444, 18.764], [7.006, 4.17, 19.17], [0.333, 2.407, 21.072], [1.649, 4.112, 19.235], [5.585, 5.911, 21.071], [5.255, 4.161, 22.885], [8.396, 7.781, 17.297], [4.108, 5.908, 22.456], [8.115, 2.407, 20.885], [2.492, 1.63, 15.569], [1.45, 0.659, 21.354], [4.2, 4.341, 18.671], [7.782, 6.031, 18.655], [1.569, 0.671, 19.212], [7.289, 7.343, 15.655], [0.336, 9.408, 21.073], [8.11, 5.91, 20.885], [1.647, 2.308, 17.326], [1.737, 7.641, 19.292], [1.698, 5.702, 17.269], [1.445, 7.657, 21.35], [2.033, 5.0, 15.377], [3.104, 2.325, 18.713], [9.614, 5.422, 18.287], [2.819, 0.663, 22.829], [0.099, 0.756, 17.56], [0.012, 7.653, 22.883], [2.977, 6.1, 18.72], [5.255, 7.659, 22.887], [9.767, 2.587, 18.267], [4.058, 0.529, 18.579], [8.073, 0.659, 22.847], [3.9, 8.837, 15.89], [4.11, 2.408, 22.458], [6.684, 5.792, 16.931], [2.858, 5.905, 20.867], [10.09, 9.529, 18.522], [1.446, 4.157, 21.351], [2.864, 9.42, 20.868], [5.924, 8.731, 15.934], [5.59, 9.412, 21.077], [5.262, 4.199, 16.99], [6.789, 6.051, 14.145], [2.815, 4.16, 22.824], [9.367, 2.404, 22.468], [0.33, 5.906, 21.068], [9.09, 5.328, 13.138], [8.07, 7.659, 22.842], [6.7, 4.159, 21.367], [0.012, 4.156, 22.886], [1.073, 6.505, 14.488], [2.862, 2.406, 20.867], [2.147, 9.455, 16.903], [2.816, 7.661, 22.819], [6.955, 0.605, 19.245], [8.163, 9.425, 18.644], [0.211, 4.15, 15.986], [9.364, 5.905, 22.467], [0.609, 0.778, 15.601], [8.069, 4.158, 22.841], [8.119, 9.416, 20.886], [7.794, 2.304, 18.533], [0.016, 0.656, 22.888], [6.978, 7.756, 19.319], [6.704, 0.66, 21.371], [3.651, 8.036, 14.126], [5.589, 2.409, 21.077], [6.7, 7.66, 21.368], [8.514, 0.57, 17.314], [3.976, 5.216, 15.871], [9.865, 10.101, 14.157], [4.048, 2.53, 16.774], [8.417, 3.133, 14.814], [2.247, 3.216, 14.437], [6.82, 2.829, 16.853], [0.226, 6.821, 9.756], [3.546, 6.984, 11.779], [5.655, 0.795, 16.755], [9.003, 7.755, 14.473], [3.874, 0.197, 15.255], [0.322, 3.749, 12.922], [0.245, 7.583, 17.381], [10.207, 6.853, 13.372], [0.32, 4.173, 17.797]]}, "structure_after_r2SCAN": {"cell_angstrom": [10.5, 10.5, 28.0], "elements": "O O O Si O Si O Si O O O Si Si O Si O Si O O Si O O O Si Si O O O Si Si O Si O Si O Si O Si O Si O O Si O Si O O O O Si O O O O O O O O O O Si O Si O Si O O O O O Si O Hf Hf O Hf O O O O O O Hf O Hf Hf O Hf O Hf O O O O O Hf Hf Hf O O Hf O Hf O O O O Hf Hf O O O Hf O O O Hf O O Hf O O O Hf O O O O O O Hf O Hf O O O Hf O O Hf O O Hf O O Na O Na O O Na O Na O O Na Na Ti Ti", "tags": "111010011010001111101001000000111001010101100100101101010011110010001110222112122122121111221112111212121121212122121122212221212111212212121221111111111111111", "positions_angstrom": [[2.414, 5.942, 9.821], [3.504, 1.704, 11.415], [4.608, 0.187, 9.665], [3.048, 6.274, 8.342], [5.675, 5.74, 9.662], [3.704, 4.766, 5.876], [3.866, 1.414, 7.387], [7.51, 5.807, 12.686], [10.337, 8.178, 11.674], [5.513, 8.206, 5.262], [6.691, 4.605, 11.935], [8.765, 9.824, 6.194], [5.03, 0.634, 8.204], [2.208, 0.648, 5.438], [3.408, 0.228, 10.746], [8.02, 9.481, 11.161], [5.627, 7.154, 8.889], [7.604, 6.94, 11.492], [8.559, 1.646, 9.777], [8.962, 6.721, 6.386], [1.58, 5.877, 12.416], [8.94, 5.704, 7.665], [10.147, 10.12, 5.35], [2.834, 5.826, 11.434], [7.987, 1.631, 8.181], [7.657, 6.452, 5.415], [0.04, 3.918, 8.822], [5.44, 9.821, 7.312], [5.764, 9.775, 5.705], [8.961, 4.293, 8.462], [3.493, 9.621, 11.866], [6.89, 8.355, 11.252], [0.622, 1.495, 8.632], [3.611, 1.467, 5.786], [2.461, 5.691, 5.273], [4.197, 8.336, 12.52], [8.666, 0.412, 7.384], [9.326, 1.823, 11.269], [1.766, 6.825, 7.52], [0.848, 10.424, 8.899], [6.324, 6.992, 7.459], [7.904, 4.388, 9.684], [3.76, 3.123, 10.671], [6.371, 1.542, 8.254], [6.106, 6.777, 5.854], [10.025, 0.37, 11.709], [8.414, 3.063, 7.532], [5.112, 5.533, 5.45], [2.067, 10.366, 9.934], [1.471, 6.856, 5.911], [6.243, 8.328, 9.77], [10.135, 9.521, 9.487], [4.819, 0.511, 5.11], [3.787, 8.376, 17.364], [8.879, 8.308, 6.79], [5.302, 3.253, 10.114], [3.632, 4.993, 7.497], [3.628, 3.132, 5.464], [3.594, 4.412, 11.598], [0.264, 2.659, 10.989], [9.632, 9.466, 11.037], [5.802, 8.64, 12.408], [1.202, 9.896, 5.856], [1.726, 8.403, 5.377], [6.399, 4.461, 10.356], [1.096, 9.805, 7.461], [4.09, 7.516, 8.54], [7.354, 10.024, 5.378], [8.679, 2.409, 12.567], [2.526, 3.137, 9.567], [0.944, 2.792, 9.533], [10.402, 6.494, 5.644], [4.14, 9.994, 21.973], [9.397, 9.989, 21.985], [5.287, 1.241, 22.407], [2.747, 10.03, 18.314], [7.076, 4.722, 18.736], [0.36, 2.989, 20.588], [1.654, 4.76, 18.726], [5.612, 6.493, 20.588], [5.283, 4.744, 22.402], [8.361, 8.314, 16.778], [4.136, 6.491, 21.972], [8.143, 2.989, 20.402], [2.489, 2.092, 15.118], [1.478, 1.241, 20.87], [4.199, 4.921, 18.075], [7.817, 6.57, 18.218], [1.56, 1.261, 18.745], [7.104, 7.857, 15.318], [0.363, 9.991, 20.59], [8.138, 6.493, 20.401], [1.658, 2.874, 16.854], [1.706, 8.187, 18.789], [1.795, 6.155, 16.651], [1.473, 8.24, 20.866], [2.04, 5.569, 14.652], [3.128, 2.875, 18.223], [9.62, 5.951, 17.651], [2.847, 1.246, 22.345], [0.124, 1.293, 17.039], [0.04, 8.236, 22.4], [2.9, 6.599, 18.232], [5.282, 8.242, 22.403], [9.772, 3.156, 17.672], [4.054, 1.061, 18.139], [8.101, 1.242, 22.363], [3.812, 9.403, 15.504], [4.137, 2.991, 21.974], [6.514, 6.391, 16.64], [2.886, 6.488, 20.383], [10.1, 10.061, 18.014], [1.474, 4.739, 20.867], [2.892, 10.002, 20.385], [5.839, 9.331, 15.54], [5.618, 9.994, 20.593], [5.228, 4.708, 16.378], [6.752, 6.263, 14.005], [2.843, 4.742, 22.341], [9.395, 2.987, 21.984], [0.358, 6.488, 20.584], [9.102, 5.572, 13.013], [8.097, 8.242, 22.358], [6.728, 4.742, 20.884], [0.04, 4.738, 22.402], [0.772, 7.326, 14.473], [2.89, 2.989, 20.384], [2.081, 10.281, 16.434], [2.844, 8.243, 22.335], [7.012, 1.182, 18.746], [8.178, 9.991, 18.159], [0.251, 4.666, 15.357], [9.392, 6.487, 21.984], [0.501, 1.435, 15.067], [8.097, 4.74, 22.358], [8.147, 9.999, 20.402], [7.83, 2.899, 18.075], [0.044, 1.238, 22.405], [7.025, 8.325, 18.837], [6.732, 1.242, 20.887], [3.618, 8.149, 13.989], [5.617, 2.991, 20.594], [6.727, 8.242, 20.885], [8.536, 1.094, 16.744], [3.975, 5.569, 15.138], [9.237, 10.903, 14.041], [4.08, 2.98, 16.303], [8.592, 3.425, 14.826], [2.288, 3.646, 13.991], [6.851, 3.405, 16.388], [0.214, 6.647, 9.988], [3.9, 7.018, 11.646], [5.702, 1.315, 16.241], [8.683, 8.313, 13.996], [3.856, 0.674, 14.662], [0.192, 3.769, 13.01], [0.233, 8.078, 16.777], [9.986, 7.277, 13.323], [0.386, 4.731, 17.184]]}, "run_times": ["melt and quench of 2 cells with the learned potential PET-MAD, 64 runs (159 atoms): 2,550 to 6,234 s each on 4 vCPUs (AMD EPYC, Intel Xeon).", "r²SCAN relaxation, 128 runs (159 atoms): 99 to 938 s each on 16 vCPUs (AMD EPYC, Intel Xeon).", "HSE06 single point, 4 runs (159 atoms): 542 to 815 s each on 16 vCPUs (AMD EPYC, Intel Xeon)."]}